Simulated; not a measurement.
{"material": "amorphous Sn₄₆Ga₃₈In₁₆ oxide", "family": "amorphous oxide semiconductors", "design": {"base": "Sn", "second": "Ga", "second_percent": 38, "third": "In", "third_percent": 16, "fourth": null, "fourth_percent": 0}, "nominal_atomic_percent": {"Ga": 13.92, "In": 5.86, "O": 63.37, "Sn": 16.85}, "method": "One cell of this glass, which learned potentials quenched from the melt and DFT then relaxed. One cell's values scatter about the glass's. Springs kept the hot anions from pairing. So fast a quench leaves more disorder than a real glass has, and the composition may really crystallise or unmix. VASP then calculated the cells in r²SCAN+rVV10 at one k-point, without spin. A cell counts as relaxed if no force is over 0.15 eV/Å. A learned potential proposes how the ions follow a strain or a field, and directions in which it slides are pinned. That can leave one cell's modulus a fifth too high. The moduli are Voigt's averages, an upper bound. Neighbours are counted within 1.32 times the cation's usual distance to its three nearest anions, and their means are over the cations. The mean bond length averages each kind of bond's median. The formation energy is from the elements' crystals and molecules, whose runs had their own cutoff and k-meshes, with no correction. The electrons' responses are plain r²SCAN's. ε∞ is from our DFT code, by perturbation theory on a 3×3×3 mesh, with the cells as VASP had relaxed them. The ions' part of κ is VASP's, with Born charges from a finite field at one k-point. The spectrum is VASP's, of independent electrons on a 3×3×3 mesh, with the empty bands raised by HSE06's shift. Tauc's line is fitted where α is 30,000 to 200,000 per cm, and no gap is given where it ends well below the cells' lowest transitions. The index is at 633 nm, from our DFT code's ε∞, with that spectrum's dispersion.", "check_against_measurements": {"summary": "Against measurements on dense films and bulk glasses of oxides and oxynitrides, this method's mean error, and its root-mean-square error in a change, were: density 1% low and 5% (45 cases); Young's modulus 18% low and 21% (29 cases); index 1% high and 3% (34 cases); dielectric constant κ 3% low and 37% (76 cases); Tauc gap 13% low and 23% (31 cases, and 1 with no value). Over amorphous materials of all sorts, they were 1% high and 2% for 50 bond lengths, and 1% high and 13% for 53 coordination numbers. No formation energy or thermal conductivity was compared. Those cases had ε∞ from VASP's finite field at one k-point, so the index and κ with our DFT code's ε∞ haven't been compared with measurements.", "properties": {"density": {"bar": "met", "least_change_taken_as_resolved": "12%"}, "Young's modulus": {"bar": "missed, with an error in a change of 21% (23% among films), against a bar of 11% and 64% for predicting no change", "least_change_taken_as_resolved": "26%"}, "refractive index": {"bar": "missed, with an error in a change of 4.1% among films, against a bar of 3.5% and 19% for predicting no change", "least_change_taken_as_resolved": "7%"}, "dielectric constant κ": {"bar": "missed, with an error in a change of 37% (45% among films), against a bar of 15% and 90% for predicting no change", "least_change_taken_as_resolved": "57%"}, "mean bond length": {"bar": "missed, with an error in a change of 2.7% among films, against a bar of 2% and 22% for predicting no change", "least_change_taken_as_resolved": "4%"}, "mean coordination number": {"bar": "missed, with an error in a change of 13% (15% among films), against a bar of 10% and 69% for predicting no change", "least_change_taken_as_resolved": "17%"}}}, "atoms_in_the_cell": {"Ga": 14, "In": 6, "O": 64, "Sn": 17}, "density_g_per_cm3": 6.208, "youngs_modulus_gpa": 102.956, "mean_coordination": 5.378, "mean_bond_length_angstrom": 2.027, "formation_energy_ev_per_atom": -1.841, "static_dielectric_constant": 13.24, "refractive_index": 2.065, "bulk_modulus_gpa": 111.636, "shear_modulus_gpa": 38.237, "electronic_dielectric_constant": 4.086, "hse06_gap_between_levels_at_gamma_ev": 2.684, "failures": [], "structure_from_the_learned_potential": {"cubic_cell_side_angstrom": 10.813, "positions_angstrom": {"Ga": [[0.605, 7.988, 7.481], [5.188, 10.7, 4.07], [3.647, 0.259, 6.418], [9.963, 0.836, 0.937], [5.258, 3.716, 6.181], [10.384, 6.165, 3.203], [4.392, 10.776, 1.162], [8.155, 7.448, 5.659], [7.575, 9.685, 0.055], [9.998, 8.766, 1.904], [10.723, 9.474, 9.995], [10.766, 5.489, 6.113], [9.027, 5.771, 8.416], [5.333, 6.919, 5.276]], "In": [[0.643, 0.417, 7.831], [6.994, 4.131, 10.169], [0.953, 6.327, 0.001], [8.718, 10.755, 4.627], [9.347, 3.764, 1.851], [2.531, 3.094, 7.064]], "O": [[9.808, 1.575, 8.561], [2.81, 3.152, 1.058], [0.655, 3.785, 6.231], [4.354, 4.568, 2.54], [5.178, 5.167, 10.253], [7.264, 5.779, 8.731], [0.115, 10.348, 1.827], [7.21, 8.63, 9.408], [8.881, 5.694, 5.454], [5.986, 5.166, 5.205], [4.85, 1.45, 2.66], [4.024, 4.511, 7.424], [10.454, 9.426, 8.201], [7.205, 0.517, 8.027], [0.058, 5.279, 1.671], [6.97, 0.403, 3.657], [10.752, 0.299, 4.301], [4.28, 1.753, 7.412], [9.888, 7.91, 3.462], [6.522, 7.565, 6.699], [3.751, 7.186, 6.365], [5.33, 10.239, 5.901], [9.298, 1.493, 5.919], [1.552, 2.575, 8.972], [5.11, 10.123, 8.663], [3.308, 0.138, 4.571], [9.707, 3.526, 3.974], [10.498, 5.331, 9.5], [3.637, 9.19, 0.393], [6.548, 2.983, 8.41], [8.285, 9.297, 6.026], [3.984, 7.125, 3.912], [9.798, 6.956, 7.228], [6.867, 7.506, 4.133], [7.166, 3.503, 2.682], [0.869, 6.01, 4.508], [1.347, 10.678, 9.92], [10.651, 8.053, 0.312], [8.854, 3.438, 10.676], [6.095, 2.414, 0.13], [6.298, 0.003, 0.678], [1.438, 6.222, 7.081], [4.465, 7.527, 9.045], [2.617, 0.527, 1.661], [2.501, 5.224, 9.813], [1.062, 8.712, 5.866], [3.912, 0.892, 10.27], [8.792, 1.578, 2.05], [1.554, 1.376, 6.277], [2.036, 8.713, 3.171], [4.81, 9.624, 2.641], [5.484, 7.33, 1.246], [6.979, 2.925, 5.805], [8.129, 8.765, 1.588], [9.203, 3.982, 7.801], [2.595, 10.171, 7.617], [1.6, 2.151, 3.491], [2.646, 6.556, 1.287], [9.218, 10.477, 10.554], [3.831, 3.078, 5.127], [7.591, 6.138, 0.445], [0.216, 2.237, 0.425], [1.834, 7.866, 9.028], [8.537, 5.598, 2.925]], "Sn": [[1.651, 10.731, 3.314], [6.608, 9.487, 7.374], [7.258, 7.029, 2.22], [5.512, 1.346, 9.082], [3.31, 9.324, 9.266], [3.182, 6.22, 8.14], [8.173, 2.231, 7.397], [7.748, 4.292, 4.456], [6.169, 6.963, 10.003], [0.167, 2.273, 4.971], [2.252, 7.49, 4.941], [3.465, 2.906, 3.145], [2.099, 1.619, 10.789], [10.44, 3.287, 9.401], [6.77, 1.672, 1.946], [3.733, 8.019, 2.102], [3.688, 4.916, 0.692]]}}, "structure_relaxed_by_dft": {"cubic_cell_side_angstrom": 10.798, "positions_angstrom": {"Ga": [[0.583, 7.979, 7.468], [5.199, 10.676, 4.069], [3.606, 0.277, 6.392], [9.953, 0.848, 0.908], [5.291, 3.661, 6.252], [10.357, 6.156, 3.214], [4.384, 10.765, 1.156], [8.168, 7.432, 5.685], [7.559, 9.668, 0.049], [9.978, 8.764, 1.92], [10.711, 9.459, 9.986], [10.737, 5.461, 6.106], [8.991, 5.776, 8.404], [5.33, 6.885, 5.286]], "In": [[0.636, 0.425, 7.815], [6.975, 4.128, 10.135], [0.951, 6.332, 0.009], [8.726, 10.726, 4.619], [9.338, 3.763, 1.831], [2.533, 3.105, 7.047]], "O": [[9.799, 1.589, 8.568], [2.833, 3.142, 1.061], [0.664, 3.764, 6.213], [4.356, 4.579, 2.555], [5.16, 5.157, 10.246], [7.219, 5.766, 8.7], [0.115, 10.343, 1.814], [7.2, 8.608, 9.384], [8.895, 5.668, 5.423], [5.996, 5.128, 5.249], [4.848, 1.452, 2.659], [4.02, 4.511, 7.444], [10.43, 9.426, 8.185], [7.206, 0.522, 8.03], [0.061, 5.273, 1.671], [6.979, 0.397, 3.649], [10.747, 0.298, 4.278], [4.287, 1.76, 7.4], [9.863, 7.912, 3.491], [6.51, 7.552, 6.703], [3.724, 7.163, 6.365], [5.318, 10.229, 5.905], [9.33, 1.46, 5.936], [1.557, 2.59, 8.953], [5.111, 10.11, 8.666], [3.301, 0.113, 4.545], [9.689, 3.5, 3.961], [10.474, 5.354, 9.486], [3.618, 9.173, 0.393], [6.517, 3.001, 8.346], [8.265, 9.298, 6.026], [3.992, 7.112, 3.909], [9.723, 6.988, 7.209], [6.865, 7.468, 4.141], [7.132, 3.499, 2.669], [0.88, 6.001, 4.505], [1.336, 10.683, 9.906], [10.616, 8.038, 0.325], [8.839, 3.441, 10.639], [6.097, 2.407, 0.104], [6.283, 0.009, 0.674], [1.387, 6.197, 7.116], [4.45, 7.518, 9.029], [2.609, 0.529, 1.646], [2.486, 5.211, 9.81], [1.056, 8.699, 5.847], [3.904, 0.902, 10.243], [8.779, 1.589, 2.026], [1.587, 1.363, 6.263], [2.028, 8.695, 3.154], [4.814, 9.602, 2.635], [5.473, 7.317, 1.24], [7.005, 2.87, 5.774], [8.107, 8.758, 1.598], [9.202, 3.992, 7.763], [2.586, 10.145, 7.607], [1.614, 2.166, 3.486], [2.638, 6.548, 1.299], [9.194, 10.469, 10.521], [3.851, 3.07, 5.14], [7.59, 6.137, 0.435], [0.223, 2.268, 0.429], [1.814, 7.863, 9.034], [8.52, 5.581, 2.909]], "Sn": [[1.653, 10.714, 3.291], [6.598, 9.476, 7.368], [7.243, 7.017, 2.218], [5.512, 1.345, 9.065], [3.306, 9.312, 9.254], [3.157, 6.211, 8.142], [8.182, 2.223, 7.383], [7.733, 4.271, 4.443], [6.151, 6.952, 9.988], [0.178, 2.262, 4.952], [2.252, 7.484, 4.919], [3.481, 2.911, 3.161], [2.099, 1.631, 10.768], [10.438, 3.311, 9.381], [6.763, 1.667, 1.939], [3.732, 8.008, 2.1], [3.679, 4.914, 0.705]]}}, "run_times": ["r²SCAN response to a field in our DFT code, 4 runs (101 atoms): 29 to 34 s each on one H100."]}